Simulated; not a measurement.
{"property": "formation energy and charge levels of a defect in a 2D semiconductor or insulator", "host": "monolayer SnSe (puckered)", "formula": "SnSe", "defect": "In on a site of Sn beside a vacancy on a site of Se across the layer", "symbol": "In_Sn–v_Se(across)", "series": ["Atoms on a site of Sn, beside a vacancy on a site of Se across the layer, in monolayer SnSe, with what is put in changing", "Monolayers with In on the site of a cation beside a vacancy on the site of an anion across the layer, with the host changing"], "method": "Plane-wave PAW DFT in our DFT code, on a free-standing monolayer that repeats only in its plane, with no symmetry and no vibrations. r²SCAN+rVV10 made 80 rough relaxations in a cell of 48 sites at one k-point, from different sites, remade bonds, random moves and net spins, and from the lowest neutral shapes among 120 relaxations in a learned potential. The search had no starts from the learned potential PET-MAD. In 3,051 other cases its starts gave a neutral form over 0.1 eV (4% of a typical gap) below the other first starts' in 1.0%, and such a form of another defect in 2.4%. That test covered only neutral states. r²SCAN+rVV10 relaxed the lowest few at each charge in the main cell of 100 sites at Γ, and HSE06, which has no dispersion here, relaxed the lowest few of those, and each charge's shape at the next. r²SCAN+rVV10 also tried HSE06's lowest. rev-vdW-DF2 relaxed only r²SCAN+rVV10's lowest, or failing that HSE06's. Each of these three functionals has its own lattice, which is held. Forces were brought under 0.025 eV/Å. The charges from −2 to +2 were tried. The screened hybrid is a single point on HSE06's structure. It is r²SCAN with a share of exact exchange that follows the sheet's calculated screening, from 7% at short range to 100% at long range. Spin–orbit coupling is only in the values that name it, which are single points with any moment along the normal. Each listed charge's lowest state in the main cell was tested by our DFT code's search for lower electronic states. A charged cell is corrected to a lone defect by our own form of the dielectric-slab correction (after Komsa and others, Phys. Rev. X 4, 031044), with r²SCAN+rVV10's static polarisabilities and the far atoms' potentials.", "lab_check_and_known_error": "This kind missed its lab check for levels, sites and ionisation energies, and passed it for the type of doping. The levels were measured by tunnelling in Mo and W dichalcogenides on substrates, while these sheets are free, and are themselves uncertain by 0.1 to 0.35 eV. With spin–orbit shifts added, HSE06's one-electron levels missed 21 measured depths by 0.30 eV on average (14% of the gap, against a mark of 10%), mostly by being shallower, and ordered 87% of clearly different pairs rightly. Its charge transition levels missed 12 by 0.29 eV (15%), the screened hybrid's by 0.27 (14%), and both ordered only 55% rightly. HSE06 had the measured type of doping in 24 of 26 cases, and the site, shape or spin in 10 of 14, some of them measured on thicker crystals, and two hosts' ionisation energies missed by 3% on average. Before doubtful measurements were set aside those were 25 of 29, 10 of 15 and, for three hosts, 6%. No formation energy was checked against a measurement. In r²SCAN+rVV10, and mostly in Mo and W dichalcogenides, a cell about twice as large moved formation energies and levels by 0.02 eV on average (under 1% of the mean energy or gap), though a shallow carrier's can move by 0.2. In that functional VASP repeated 49 formation energies to 0.02 eV on average (0.7% of their mean size), and 99 levels to under 0.01 eV (0.3% of the gap). In 59 cases from across this kind, a search with three times the starts found an HSE06 state that was over 0.1 eV lower (4% of a typical gap) at 10 of 195 charges, by up to 0.85 eV, though at none in a Mo or W dichalcogenide.", "definitions": "A defect counts as named while its guests stay near their sites and no other atom leaves its own by most of a bond. Other defects of the same atoms, such as swaps, weren't searched in full. Charge transition levels are thermodynamic, between the lowest shapes and spins found at each charge, and include the weakly screened energy of charging a sheet in vacuum. Of the band gaps, only the screened hybrid's and G₀W₀'s have that energy too, so a level just beyond another method's edge (a negative depth) can be inside a free sheet's gap. The screened hybrid's depths can be a few tenths of an eV too large, as its gap is mostly wider than G₀W₀'s and lacks spin–orbit coupling. A substrate or a dielectric would narrow the gap, and make donors and acceptors shallower. A carrier spreads over the cell if its mean weight on the outer half of the atoms is over 60% of that on all. A charge that is only such a carrier isn't counted, and a method that doesn't hold a charge has no value for its levels. A defect that is positive at mid-gap acts as a donor, and one that is negative as an acceptor, while a neutral one may still be a deep trap. There two charges are given where a level lies within 0.1 eV, and a neutral defect's spread carrier counts as given up. The screening length is 2π times the in-plane polarisability. One-electron levels are Kohn–Sham eigenvalues above that method's valence band, aligned by the far atoms with no charge correction. They're among the ten bands on either side of the last filled one, less those that spread over the cell. Without spin or spin–orbit coupling each holds two electrons. HSE06's solid reservoirs have r²SCAN+rVV10's cells, which are scaled to its own minimum unless they hold layers, chains or molecules. In a limit that is rich in one of the host's elements, the monolayer sets the other's, and no further compound is considered. A method in which the monolayer is unstable against its elements has no such limits. Heights count from the bent sheet, and nearest atoms are in Å from the defect's middle, with z along the normal. Moments are Hirshfeld's. A small v is a vacancy.", "notes": ["In_Sn–v_Se(across)(0) is counted, in r²SCAN+rVV10 and the runs that start from it, with another shape. There: One In lies 1.20 Å inwards and 0.25 Å sideways from a site of Se, with 2 Se at 2.80 and 3.07 Å and 2 Sn at 3.09 and 3.13 Å. A site of Sn is empty, and around it Se–Se is 3.87 Å, against 4.17 Å in the perfect sheet. The two sites are 2.70 Å apart. The sheet bends by 0.2 Å across the cell.", "In_Sn–v_Se(across)(0) ended with another shape in rev-vdW-DF2 than it started with.", "In_Sn–v_Se(across)(-1) bends or strains the whole cell, so its energy depends on the cell's size.", "In_Sn–v_Se(across)(-2) fits the model of its charge poorly, so its correction is less sure.", "At the charge +2, r²SCAN+rVV10 didn't hold a further hole at the defect.", "In the screened hybrid the charge -2 is stable over less than 0.15 eV, which is within the method's error."], "host_values": {"lattice_constants_Å": {"HSE06": [4.196, 4.51], "r²SCAN+rVV10": [4.168, 4.492], "rev-vdW-DF2": [4.267, 4.393]}, "bonds_in_HSE06_Å": {"Sn–Se": [2.69, 2.82]}, "band_gap_eV": {"HSE06": 1.6, "screened hybrid": 2.19, "r²SCAN+rVV10": 1.39, "rev-vdW-DF2": 1.01, "r²SCAN+rVV10 with spin–orbit coupling": 1.3, "G₀W₀ from r²SCAN, on HSE06's structure": 2.22}, "valence_band_from_the_vacuum_eV": {"HSE06": -4.77, "screened hybrid": -5.08, "r²SCAN+rVV10": -4.65, "rev-vdW-DF2": -4.53, "r²SCAN+rVV10 with spin–orbit coupling": -4.64}, "static_screening_length_in_r²SCAN+rVV10_Å": 116.7, "carriers_trapped_by_the_perfect_sheet": {"about": "In the same cells and methods, the sheet with no defect was searched for a pair of holes or of electrons that traps itself, from joined atoms and broken bonds, and in HSE06 for a single carrier, from a few distortions. A positive depth means that they are lower trapped than in the band, and a negative one that the state is metastable. No barrier to trapping was calculated, and none of this was checked against a measurement.", "states": [{"carriers": "two electrons", "structure_in_HSE06": "Of the host's atoms, these have drawn together: Se–Sn from 3.37 to 2.87 Å, Se–Sn from 3.37 to 2.95 Å and Sn–Sn from 4.20 to 3.13 Å. Of the host's atoms, these have drawn apart: Se–Sn from 2.82 to 3.43 Å (×2). The sheet bends by 0.4 Å across the cell.", "transition": "(0/-2)", "below_the_conduction_band_eV": {"HSE06": -0.22, "screened hybrid": 0.1, "r²SCAN+rVV10": -0.31}}]}, "formation_energy_eV_per_formula_unit": {"HSE06": -0.79, "r²SCAN+rVV10": -0.65, "rev-vdW-DF2": -0.69}}, "formation_energy_when_neutral_eV": {"caution": "Some of these results are doubtful; see the notes after them.", "from solid In (I4/mmm), α-Sn and solid Se (P3_121)": {"HSE06": 2.11, "r²SCAN+rVV10": 2.05, "rev-vdW-DF2": 1.9}, "on the two limits": "They are lower bounds, since a guest's own compounds with the host's elements may form first, which can raise them by several eV.", "Sn-rich, with In from solid In (I4/mmm)": {"HSE06": 1.32, "r²SCAN+rVV10": 1.4, "rev-vdW-DF2": 1.21}, "Se-rich, with In from solid In (I4/mmm)": {"HSE06": 1.32, "r²SCAN+rVV10": 1.4, "rev-vdW-DF2": 1.21}, "notes_on_the_results": {"caution": ["In rev-vdW-DF2 a carrier spreads over the cell, unlike in HSE06. At the charge 0, r²SCAN+rVV10 has another shape or spin than HSE06, and rev-vdW-DF2 starts from that."]}}, "energy_to_part_it_into_its_two_neutral_defects_eV": {"HSE06": 0.41, "r²SCAN+rVV10": 0.39, "rev-vdW-DF2": 0.37}, "charge_with_the_Fermi_level_at_mid_gap": {"HSE06": "+1", "screened hybrid": "+1", "r²SCAN+rVV10": "+1", "rev-vdW-DF2": "+1"}, "charges_stable_within_the_gap": {"HSE06": [1, -1], "screened hybrid": [1, -1, -2]}, "charge_transition_levels": [{"transition": "(+1/0)", "caution": "Some of these results are doubtful; see the notes after them.", "from_the_vacuum_eV": {"HSE06": -3.63, "screened hybrid": -3.75, "r²SCAN+rVV10": -3.74, "rev-vdW-DF2": -3.75, "r²SCAN+rVV10 with spin–orbit coupling": -3.76}, "above_the_valence_band_eV": {"HSE06": 1.15, "screened hybrid": 1.34, "r²SCAN+rVV10": 0.92, "rev-vdW-DF2": 0.78, "r²SCAN+rVV10 with spin–orbit coupling": 0.88}, "below_the_conduction_band_eV": {"HSE06": 0.45, "screened hybrid": 0.86, "r²SCAN+rVV10": 0.47, "rev-vdW-DF2": 0.23, "r²SCAN+rVV10 with spin–orbit coupling": 0.42}, "notes_on_the_results": {"caution": ["In rev-vdW-DF2 a carrier spreads over the cell, unlike in HSE06. At the charge 0, r²SCAN+rVV10 has another shape or spin than HSE06, and rev-vdW-DF2 starts from that. In HSE06 the charge 0 is never the lowest (negative U)."]}}, {"transition": "(0/-1)", "caution": "Some of these results are doubtful; see the notes after them.", "from_the_vacuum_eV": {"HSE06": -3.7, "screened hybrid": -3.77, "r²SCAN+rVV10": -3.61, "rev-vdW-DF2": -3.74, "r²SCAN+rVV10 with spin–orbit coupling": -3.61}, "above_the_valence_band_eV": {"HSE06": 1.07, "screened hybrid": 1.31, "r²SCAN+rVV10": 1.05, "rev-vdW-DF2": 0.8, "r²SCAN+rVV10 with spin–orbit coupling": 1.03}, "below_the_conduction_band_eV": {"HSE06": 0.53, "screened hybrid": 0.88, "r²SCAN+rVV10": 0.34, "rev-vdW-DF2": 0.22, "r²SCAN+rVV10 with spin–orbit coupling": 0.27}, "notes_on_the_results": {"caution": ["In rev-vdW-DF2 a carrier spreads over the cell, unlike in HSE06. At the charge 0, r²SCAN+rVV10 has another shape or spin than HSE06, and rev-vdW-DF2 starts from that. At the charge -1 the same atoms were 0.2 eV lower as another defect, in r²SCAN+rVV10's rough search, which isn't counted. In HSE06 the charge 0 is never the lowest (negative U)."]}}, {"transition": "(-1/-2)", "caution": "Some of these results are doubtful; see the notes after them.", "from_the_vacuum_eV": {"HSE06": -3.04, "screened hybrid": -3.06, "r²SCAN+rVV10": -3.16, "rev-vdW-DF2": -3.19, "r²SCAN+rVV10 with spin–orbit coupling": -3.18}, "above_the_valence_band_eV": {"HSE06": 1.73, "screened hybrid": 2.02, "r²SCAN+rVV10": 1.49, "rev-vdW-DF2": 1.35, "r²SCAN+rVV10 with spin–orbit coupling": 1.47}, "below_the_conduction_band_eV": {"HSE06": -0.13, "screened hybrid": 0.17, "r²SCAN+rVV10": -0.11, "rev-vdW-DF2": -0.34, "r²SCAN+rVV10 with spin–orbit coupling": -0.17}, "notes_on_the_results": {"caution": ["In HSE06 and the screened hybrid the perfect sheet's own level for trapped electrons is deeper than this one or within 0.2 eV of it, so in this step the defect holds them little better, if at all. At the charge -1 the same atoms were 0.2 eV lower as another defect, in r²SCAN+rVV10's rough search, which isn't counted."]}}, {"transition": "(+1/-1)", "caution": "Some of these results are doubtful; see the notes after them.", "from_the_vacuum_eV": {"HSE06": -3.66, "screened hybrid": -3.76, "r²SCAN+rVV10": -3.67, "rev-vdW-DF2": -3.74, "r²SCAN+rVV10 with spin–orbit coupling": -3.69}, "above_the_valence_band_eV": {"HSE06": 1.11, "screened hybrid": 1.32, "r²SCAN+rVV10": 0.98, "rev-vdW-DF2": 0.79, "r²SCAN+rVV10 with spin–orbit coupling": 0.96}, "below_the_conduction_band_eV": {"HSE06": 0.49, "screened hybrid": 0.87, "r²SCAN+rVV10": 0.41, "rev-vdW-DF2": 0.22, "r²SCAN+rVV10 with spin–orbit coupling": 0.35}, "notes_on_the_results": {"caution": ["At the charge -1 the same atoms were 0.2 eV lower as another defect, in r²SCAN+rVV10's rough search, which isn't counted."]}}], "agreement_of_the_methods": "HSE06, r²SCAN+rVV10 and rev-vdW-DF2 agree on the sign of the formation energy from the elements, and span 0.21 eV, or 10% of the largest. HSE06, screened hybrid, r²SCAN+rVV10 and rev-vdW-DF2 agree on its charge at mid-gap. From the vacuum, the 4 functionals' (+1/0) levels span 0.12 eV, or 8% of HSE06's gap. From the vacuum, the 4 functionals' (0/-1) levels span 0.16 eV, or 10% of HSE06's gap. From the vacuum, the 4 functionals' (-1/-2) levels span 0.15 eV, or 9% of HSE06's gap. From the vacuum, the 4 functionals' (+1/-1) levels span 0.10 eV, or 6% of HSE06's gap.", "states": [{"charge": 1, "method": "HSE06", "net_spin_μB": 0, "structure": "One In lies 1.27 Å inwards and 0.05 Å sideways from a site of Sn, with 2 Se at 2.90 Å. A site of Se is empty, and around it Sn–Sn is 4.49 Å, against 4.20 Å in the perfect sheet. The two sites are 2.70 Å apart. Of the host's atoms, these have drawn together: Se–Sn from 3.37 to 2.90 Å (×2). The sheet bends by 0.1 Å across the cell.", "Bader_charges_e": ["In +0.57"], "one_electron_levels_in_the_gap_eV": {"HSE06": [], "r²SCAN+rVV10 with spin–orbit coupling": []}, "charge_correction_eV": 0.4, "nearest_atoms": ["In 0.00 -0.09 0.16", "Se 2.01 -1.94 1.13", "Se -2.01 -1.94 1.13", "Sn 2.24 2.36 -1.29", "Sn -2.25 2.37 -1.30", "Se 2.05 2.46 1.38", "Se -2.05 2.46 1.37", "Sn -2.10 -2.44 -1.52", "Sn 2.11 -2.44 -1.52", "Sn 4.14 -0.16 1.42", "Sn -4.14 -0.16 1.42"]}, {"charge": 0, "method": "HSE06", "net_spin_μB": 1, "structure": "One In lies 1.06 Å inwards and 0.21 Å sideways from a site of Se, with 1 Se at 2.78 Å and 2 Sn at 3.10 and 3.18 Å. A site of Sn is empty, and around it Se–Se is 4.09 Å, against 4.20 Å in the perfect sheet. The two sites are 2.70 Å apart. The sheet bends by 0.2 Å across the cell.", "largest_moments_μB": ["Sn 0.34", "In 0.22", "Sn 0.07"], "Bader_charges_e": ["In +0.44"], "one_electron_levels_in_the_gap_eV": {"HSE06": ["0.61: up, filled, 53% on Sn, 27% on Se, 20% on In", "1.52: up, empty, 57% on Sn, 31% on Se, 13% on In", "1.37: down, empty, 57% on Sn, 25% on Se, 18% on In", "1.57: down, empty, 58% on Sn, 31% on Se, 12% on In"], "r²SCAN+rVV10 with spin–orbit coupling": ["0.66: filled", "1.18: empty", "1.27: empty"]}, "nearest_atoms": ["In -0.10 0.14 -0.18", "Se -1.78 -1.76 0.96", "Sn 2.25 2.07 -1.13", "Sn -2.07 2.08 -1.56", "Se 2.26 -2.18 1.40", "Se -1.97 2.45 1.13", "Sn 2.19 -2.34 -1.25", "Se 2.16 2.50 1.49", "Sn -1.98 -2.46 -1.64", "Sn -4.02 -0.10 1.31"], "next_states_found": [{"higher_by_eV": {"HSE06": 0.01}, "net_spin_μB": 1, "structure": "One In lies 0.48 Å inwards and 0.14 Å sideways from a site of Sn, with 2 Se at 3.00 Å and 1 Sn at 3.29 Å. A site of Se is empty, and around it Sn–Sn is 4.12 Å, against 4.20 Å in the perfect sheet. The two sites are 2.70 Å apart. Of the host's atoms, these have drawn together: Se–Sn from 3.37 to 2.87 Å. The sheet bends by 0.2 Å across the cell."}, {"higher_by_eV": {"HSE06": 0.05}, "net_spin_μB": 1, "structure": "One In lies 0.61 Å inwards and 0.13 Å sideways from a site of Sn, with 2 Se at 2.99 Å. A site of Se is empty, and around it Sn–Sn is 3.93 Å, against 4.20 Å in the perfect sheet. The two sites are 2.70 Å apart. The sheet bends by 0.2 Å across the cell."}]}, {"charge": -1, "method": "HSE06", "net_spin_μB": 0, "structure": "One In lies 0.21 Å outwards and 0.16 Å sideways from a site of Sn, with 3 Se at 3.06, 3.12 and 3.25 Å. A site of Se is empty, and around it Sn–Sn is 4.04 Å, against 4.20 Å in the perfect sheet. The two sites are 2.70 Å apart. Of the host's atoms, these have drawn together: Se–Sn from 3.37 to 2.79 Å, Se–Sn from 3.37 to 2.82 Å, Se–Sn from 3.37 to 2.83 Å, Se–Sn from 3.37 to 2.84 Å and Se–Sn from 3.37 to 2.85 Å (×2), among others. Of the host's atoms, these have drawn apart: Se–Sn from 2.82 to 3.28 Å, Se–Sn from 2.82 to 3.31 Å, Se–Sn from 2.82 to 3.33 Å, Se–Sn from 2.82 to 3.35 Å and Se–Sn from 2.82 to 3.38 Å, among others. The sheet bends by 0.2 Å across the cell.", "Bader_charges_e": ["In +0.47"], "one_electron_levels_in_the_gap_eV": {"HSE06": ["0.50: filled, 63% on Sn, 21% on Se, 16% on In"], "r²SCAN+rVV10 with spin–orbit coupling": ["0.44 (×2): filled"]}, "charge_correction_eV": 0.46, "nearest_atoms": ["In 0.08 -0.20 1.82", "Sn 1.62 1.26 -1.06", "Sn 1.77 -1.98 -1.00", "Se -2.33 -2.03 1.43", "Sn -2.31 2.18 -1.27", "Se 2.31 -2.37 1.59", "Se -2.06 2.30 1.37", "Se 2.07 2.34 1.39", "Sn -2.20 -2.30 -1.20", "Sn 4.24 -0.31 1.61"], "next_states_found": [{"higher_by_eV": {"HSE06": 0.08}, "net_spin_μB": 0, "structure": "One In lies 0.10 Å outwards and 0.22 Å sideways from a site of Sn, with 4 Se at 3.11 (×2) and 3.26 (×2) Å. A site of Se is empty, and around it Sn–Sn is 3.37 Å, against 4.20 Å in the perfect sheet. The two sites are 2.70 Å apart. The sheet bends by 0.2 Å across the cell."}]}, {"charge": -2, "method": "HSE06", "net_spin_μB": 1, "structure": "One Sn lies 0.19 Å outwards and 1.28 Å sideways from a site of Se, with 1 Se at 2.76 Å and 2 Sn at 3.10 and 3.17 Å. One In lies 0.17 Å outwards and 0.06 Å sideways from a site of Sn, with 3 Se at 3.06, 3.10 and 3.17 Å and 1 Sn at 3.44 Å. A site of Sn is empty, and around it Se–Se is 3.91 Å, against 3.95 Å in the perfect sheet. Of the host's atoms, these have drawn apart: Se–Sn from 2.82 to 3.33 Å. The sheet bends by 0.3 Å across the cell.", "largest_moments_μB": ["Sn 0.30", "Sn 0.22", "Sn 0.15"], "Bader_charges_e": ["Sn +0.23", "In +0.43"], "one_electron_levels_in_the_gap_eV": {"HSE06": ["0.31: up, filled, 57% on Sn, 24% on Se, 19% on In", "0.54: up, filled, 67% on Sn, 31% on Se", "0.46: down, filled, 59% on Sn, 21% on In, 20% on Se", "1.22: down, empty, 72% on Sn, 26% on Se"], "r²SCAN+rVV10 with spin–orbit coupling": ["0.30: filled", "0.40: filled", "0.49: filled", "0.98: empty"]}, "charge_correction_eV": 1.76, "nearest_atoms": ["Sn 0.25 0.17 -1.36", "In -0.77 -0.90 1.75", "Se 1.19 1.45 0.90", "Sn -2.70 1.07 -1.13", "Sn 1.06 -2.88 -1.06", "Se -3.04 -2.94 1.56", "Se 1.48 -3.01 1.55", "Se 3.53 -0.90 -1.18", "Sn -2.83 -3.06 -1.08", "Se 3.37 3.90 -1.43", "Se -0.84 3.89 -1.22", "Se -2.91 1.74 1.42", "Sn 3.23 3.36 1.18", "Sn -0.70 3.42 1.43", "Sn 5.43 1.09 -1.47"]}], "lowest_neutral_shapes_of_the_search": [{"method": "r²SCAN+rVV10, roughly, in the small cell", "above_the_lowest_eV": 0.0, "net_spin_μB": 1, "structure": "One In lies 1.13 Å inwards and 0.25 Å sideways from a site of Se, with 2 Se at 2.77 and 3.13 Å and 2 Sn at 3.06 and 3.16 Å. A site of Sn is empty, and around it Se–Se is 3.88 Å, against 4.17 Å in the perfect sheet. The two sites are 2.70 Å apart."}, {"method": "r²SCAN+rVV10, roughly, in the small cell", "above_the_lowest_eV": 0.01, "net_spin_μB": 1, "structure": "One In lies 1.24 Å inwards and 0.27 Å sideways from a site of Se, with 2 Se at 2.86 and 2.88 Å and 2 Sn at 3.07 and 3.14 Å. A site of Sn is empty, and around it Se–Se is 3.82 Å, against 4.17 Å in the perfect sheet. The two sites are 2.70 Å apart."}, {"method": "r²SCAN+rVV10, roughly, in the small cell", "above_the_lowest_eV": 0.05, "net_spin_μB": 1, "structure": "One In lies 0.57 Å inwards and 0.16 Å sideways from a site of Sn, with 2 Se at 2.93 and 2.97 Å and 1 Sn at 3.21 Å. A site of Se is empty, and around it Sn–Sn is 3.98 Å, against 4.17 Å in the perfect sheet. The two sites are 2.70 Å apart. Of the host's atoms, these have drawn together: Se–Sn from 3.36 to 2.90 Å."}], "run_times": ["r²SCAN+rVV10 single point in our DFT code (48 atoms): 23 s on 4 vCPUs (AMD EPYC).", "r²SCAN+rVV10 rough relaxations of the search, up to eight in turn, in our DFT code, 17 runs (47 atoms): 207 to 3,253 s each on 4 vCPUs (AMD EPYC 9755).", "relaxations with a learned potential, and not DFT (47 atoms): 8 s on one shared H100.", "r²SCAN+rVV10 single point in our DFT code, 6 runs (99 to 100 atoms): 43 to 224 s each on 16 vCPUs (AMD EPYC, AMD EPYC 9755).", "r²SCAN+rVV10 relaxation in our DFT code, 12 runs (99 atoms): 183 to 665 s each on 16 vCPUs (AMD EPYC 9755, Intel Xeon 6975P-C).", "HSE06 single point in our DFT code (100 atoms): 12 s on one H200.", "HSE06 relaxation in our DFT code, 15 runs (99 atoms): 14 to 40 s each on one H100.", "HSE06 search for a lower electronic state in our DFT code, 6 runs (99 atoms): 33 to 46 s each on one H100.", "r²SCAN+rVV10 search for a lower electronic state in our DFT code, 6 runs (99 atoms): 273 to 613 s each on 16 vCPUs (AMD EPYC 9755).", "screened hybrid single point in our DFT code (100 atoms): 36 s on one H200.", "screened hybrid single point with a search for a lower electronic state in our DFT code, 4 runs (99 atoms): 54 to 135 s each on one H100.", "rev-vdW-DF2 single point in our DFT code (100 atoms): 33 s on 16 vCPUs (AMD EPYC).", "rev-vdW-DF2 relaxation with a search for a lower electronic state in our DFT code, 4 runs (99 atoms): 176 to 758 s each on 16 vCPUs (AMD EPYC 9755).", "r²SCAN+rVV10 spin–orbit single point in our DFT code (100 atoms): 15 s on one H200.", "r²SCAN+rVV10 spin–orbit single point with a search for a lower electronic state in our DFT code, 4 runs (99 atoms): 14 to 38 s each on one H100."]}